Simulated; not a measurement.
{"formula": "K2UCl8", "space_group": "C2/m", "property": "band gap", "method": {"name": "HSE06, without phonons or spin–orbit coupling, but for the values that name the coupling", "program": "dft", "known_error": "In our three tests on gaps that end in an empty f level, HSE06 without spin–orbit coupling lay 0 to 1.1 eV above the measured optical gap."}, "notes": ["HSE06's band edges were sought on its k-mesh, at points where the ground state's bands lie at or near their edges, and where its own levels pointed to a narrower gap. So a place that symmetry doesn't fix is usually taken from those bands, and is only rough.", "The change that spin–orbit coupling makes to the gap is from HSE06 made self-consistent with it.", "Coordinates of k are in the reciprocal axes of the conventional cell.", "The remaining notes are on the crystal's structure and ground state.", "In our tests against measurement, r²SCAN bound uranium's fluorides and chlorides too strongly, by 0.06 to 0.24 eV per atom, and most at its highest valences."], "structure": {"cell": {"a": 8.288, "b": 17.96, "c": 6.032, "beta": 133.26}, "sites": [["K", "4g", 0, 0.2571, 0], ["U", "2c", 0, 0, 0.5], ["Cl", "4h", 0, 0.2811, 0.5], ["Cl", "4i", 0.3183, 0, 0.5475], ["Cl", "8j", 0.1754, 0.0978, 0.8938]], "relaxed_in": "r²SCAN+rVV10", "starting_structure": "a calculated one from the Alexandria database"}, "values": {"band_gap_eV": 1.49, "gap_type": "indirect, but nearly direct", "valence_top_at": "near k = (0.33, 1, −0.12)", "conduction_bottom_at": "zone-boundary point k = (0, 0, 0.5)", "least_direct_gap_eV": 1.51, "least_direct_gap_at": "near k = (0.4, 1, −0.17)", "band_gap_with_spin_orbit_eV": 1.24, "least_direct_gap_with_spin_orbit_eV": 1.27}, "ground_state": {"method": "r²SCAN+rVV10", "program": "dft", "energy_above_hull_meV_per_atom": 81, "band_gap_eV": 0.38, "band_gap_with_spin_orbit_eV": 0.28, "magnetic_order": "none"}, "notes_on_the_results": {"notes": ["The coupling changes the ground state's gap by at most a third, and on average narrows its direct gaps by under a third of the least one, so the bands are taken not to be inverted by it.", "The remaining notes are on the crystal's structure and ground state.", "The crystal's relaxation began in space group P-1 with 11 atoms in the primitive cell, and ended within 0.03 Å of the higher symmetry of space group C2/m."]}, "run_times": {"this_property": ["HSE06 single point with band energies (11 atoms, 64 k-points, bands at 6 k-points): 3.0 min on 32 vCPUs (Intel Xeon).", "HSE06 single point with band energies, 2 runs (11 atoms, bands at 8 k-points): 60 s (18 k-points) and 3.0 min (30 k-points) on 16 vCPUs (Intel Xeon).", "HSE06+SOC single point with band energies (11 atoms, 30 k-points, bands at 3 k-points): 19 min on 16 vCPUs (AMD EPYC).", "Together these used 7.8 vCPU-hours."]}}